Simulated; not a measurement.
{"formula": "Pu3IBr7", "space_group": "Cm", "property": "band gap", "method": {"name": "HSE06, without phonons or spin–orbit coupling", "program": "dft"}, "notes": ["HSE06 exaggerates a metal's splitting of the spins, and can make a half-metal of one that really has no such gap, or no moments.", "The calculation keeps the crystal's symmetry, so it could miss a gap that needs orbitals or charges to order, or atoms to pair.", "The remaining notes are on the crystal's structure and ground state.", "A partly filled 5f shell has several states in r²SCAN, and a calculation can end in one that is up to 0.1 eV per atom above the lowest, with another gap and another ranking of the magnetic orders. In our tests, r²SCAN's volumes for metals with moments on plutonium ran from 6% too small to 10% too large. In our tests, r²SCAN put plutonium's dihalides, Pu₂Cl₅ and Pu₂Br₅ 50 to 150 meV per atom below mixtures of the metal and the trihalide. That is doubtful, since a study of the phase diagram of Pu and PuCl₃ found no lower chloride (Los Alamos report LADC-5728).", "The ground state's moments on plutonium are the spins alone, without the orbital moments that spin–orbit coupling brings. The real moments on plutonium, and their order, may be quite different, and in many such metals they vanish.", "Without a U, r²SCAN+rVV10 can turn an insulating oxide or halide with moments into a metal.", "r²SCAN+rVV10 can give a metal moments that are too large, or that the real one lacks, and can choose the wrong order."], "caution": "Some of these results are doubtful; see the notes after them.", "structure": {"cell": {"a": 12.716, "b": 8.671, "c": 9.736, "beta": 128.8}, "sites": [["Pu", "2a", 0, 0, 0], ["Pu", "4b", 0.2565, 0.248, 0.4934], ["I", "2a", 0.6891, 0, 0.6668], ["Br", "2a", 0.2148, 0, 0.6526], ["Br", "2a", 0.2924, 0, 0.3139], ["Br", "2a", 0.7973, 0, 0.3374], ["Br", "4b", 0.0332, 0.2315, 0.8168], ["Br", "4b", 0.4738, 0.2612, 0.1838]], "relaxed_in": "r²SCAN+rVV10", "starting_structure": "a calculated one from the Alexandria database"}, "values": {"band_gap_eV": 0.0, "gap_of_one_spin_eV": 5.41}, "ground_state": {"method": "r²SCAN+rVV10", "program": "dft", "energy_above_hull_meV_per_atom": 60, "band_gap_eV": 0.0, "band_gap_with_spin_orbit_eV": 0.0, "magnetic_order": "ferromagnetic"}, "notes_on_the_results": {"notes": ["The bands touch, cross or nearly do, so any gap is under 0.05 eV.", "The band edges aren't followed once the gap has closed, so how far the bands overlap or have crossed is unknown.", "It is a half-metal in HSE06: the minority spin has a gap of 5.41 eV, with the Fermi level about 3.7 eV above the gap's lower edge.", "In r²SCAN+rVV10 it is a half-metal too.", "The remaining notes are on the crystal's structure and ground state.", "The ground state's Fermi level lies less than 0.1 eV above a gap of about 0.4 eV, with 1 electron between them for every 11 atoms. DFT can miss strong correlation in the 5f bands of plutonium, so the real states at the Fermi level may be quite different."], "on_the_method": {"known_error": "In our tests HSE06 and r²SCAN disagreed on which magnets are half-metals, as on Co₂MnSi and Co₂FeSi, and we have no test of one spin's gap against measurement."}}, "run_times": {"this_property": ["HSE06 single point with band energies (11 atoms, 36 k-points, bands at 9 k-points, spin-polarised): 61 min on 16 vCPUs (Intel Xeon).", "HSE06 single point with band energies (11 atoms, 36 k-points, bands at 9 k-points, spin-polarised): 35 min on 32 vCPUs (AMD EPYC).", "PBEsol+U single point, 2 runs (11 atoms, 9 k-points, spin-polarised): 27 s to 1.9 min each on 4 vCPUs (Intel Xeon).", "PBEsol+U search for the lowest filling of the orbitals (11 atoms, 9 k-points, spin-polarised, light settings): 82 s on 4 vCPUs (Intel Xeon).", "Together these used 35 vCPU-hours."]}}